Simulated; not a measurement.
{"case": "Cl as an interstitial at the interface of WSi₂(110) on Si(001)", "method": "The results below are calculated by density functional theory, and not measured. Each follows the name of its functional. The learned potential PET-MAD relaxed 305 starting structures. From its lowest, the roomiest holes and displacements of the best, r²SCAN in our DFT code (PAW, 500 eV, Gaussian smearing of 0.1 eV) relaxed 33 to 0.02 eV/Å on a shifted 3×2 k-mesh, and gave the listed sites' values on 6×4. The slab has a dipole correction. Its two ends are held, at the distance that PET-MAD's relaxation or else the clean cell gave, unless r²SCAN's stress across it was over 0.3 GPa and so reset that. HSE06, also in our DFT code, ran on the whole cell at r²SCAN's structures. Its value is its difference from r²SCAN on 3×2, added to r²SCAN's. Taking that on 2×1 instead moves the energies and shifts that are given by up to 0.06 eV. Band edges are the bulk crystal's in the same functional, placed in the cell by the potential at its atoms. For the lower density, only each region's lowest site, and any undistorted rival of a distorted one, were relaxed again by r²SCAN in a wider cell, with spin where they had it and values on 2×3. The meshes leave a change of under about 0.03 eV between the densities unresolved. A site has spin only where a moment is given. Nothing has spin–orbit coupling.", "check_against_measurements": "This method failed its check against measurements: r²SCAN missed 14 segregation and partition energies at silicides and germanides by 0.46 eV (root mean square), against 0.28 eV for guessing zero, though nearly all of those rest on one study each and about half weren't at equilibrium. Its shifts at the lowest site missed 22 measured changes in the effective barrier, mostly at unknown densities of dopant, by 0.26 eV, against 0.29 eV for guessing no change, and had the right sign for only 11 of the 15 that were 0.1 eV or more. No measurement tested the segregation energy from the semiconductor's interior, which site is lowest, the barriers themselves, or any value in HSE06 or at the lower density.", "numerical_checks": "In 24 cases at contacts, r²SCAN single points in VASP came within 0.08 eV of our DFT code's for one segregation energy each and any shift, and a finer k-mesh moved those by up to 0.04 eV. A longer search found no lower site for that energy but for a form of Se in Si that only a dense sheet can take. A slab thinner by a fifth moved four dopants' energies at one contact by up to 0.07 eV from the semiconductor's interior and 0.13 eV from the metal's.", "limits": "This is one ordered interface at 0 K, with one dopant atom in each cell. It has no steps, dislocations, vacancies, clusters or second phases, which can dominate a real sample, and nothing tests whether so much of the dopant would dissolve.", "interface": "Calculated figures here are r²SCAN's, unless another method is named. WSi₂ (C11b, space group I4/mmm, with a = 3.21 and c = 7.80 Å before straining) is laid with its (110) face on Si(001), and its [1 −1 1] direction along the semiconductor's [1 1 0]. The semiconductor has r²SCAN's own lattice, and the contact is strained to fit it, by +2.3% along that direction and −1.9% across it, with a shear strain of 0.3%. This orientation was picked because it fits a small cell, and needn't be the one in which a real film grows. The Si ends in a plane of 6 Si, with 2 bonds between those atoms. The next plane has 1 Si, and the one over it 10 Si and 5 W. At the interface, 1 Si lies off the contact's own sites, and is counted with it. The bonds from the semiconductor to the contact, up to 1.2 times the sum of the covalent radii, are 6 Si–W of 2.44 to 2.66 Å and 4 Si–Si of 2.41 to 2.55 Å. The slab has 29 Å of the semiconductor under 16 Å of the contact. The contact's far face is held on the strained crystal's sites, and is bare. Hydrogen closes every bond of the semiconductor's far face. The learned potential PET-MAD searched over where each crystal ends and how the two lie, with single atoms of W and Si added or removed, and r²SCAN relaxed 10 of its lowest structures. The lowest of those was taken. Short anneals with that potential then found no lower arrangement of the same atoms. The search may have missed a lower structure, and kept only abrupt ones, so any mixing or further reaction of the two crystals is left out. The structure wasn't compared with a measured one.", "definitions": "The segregation energy is that of the cell with Cl on the lowest site found at the interface, less that with it on the lowest found in one side's interior, both as an interstitial. It is negative where the dopant prefers the interface, which reaches from about 3.6 Å under the boundary to 3.3 Å over it. The boundary is the height at which Si, below, meets WSi₂. The energies in sites count from that lowest site at the interface. Every cell is neutral and has one dopant, so in an interior too the dopants form a sheet. Its carriers can pass to the other side, 1 to 2 nm away, so that reference isn't a bulk crystal's at a set Fermi level. The shift is the doped cell's barrier for electrons less the clean cell's, from the electrostatic potential at the deep atoms of each side, so that it includes any band bending in the first 1 to 2 nm. The barrier for holes changes by as much the other way. A barrier lies between the Fermi level and a band edge of bulk Si, and is negative where the Fermi level is in that band. Cl was also tried in place of Si or W, with DFT only where the potential put that near the lowest. Sites that replace different atoms are compared at the chemical potentials that the crystals Si and WSi₂ set.", "warnings": ["Some of these results are doubtful; see the notes after them."], "dopant_density_in_1e14_per_cm2": 1.12, "segregation_energy_eV": {"from the interior of Si": {"r2SCAN": -2.73, "HSE06": -2.82}, "from the interior of WSi₂": {"r2SCAN": -8.71, "HSE06": -8.73}}, "electron_barrier_shift_eV": {"r2SCAN": 0.03, "HSE06": 0.03}, "lowest_site_at_the_interface": {"relaxed_in": "r2SCAN", "place": "the interface", "sort": "as an interstitial", "height_over_the_boundary_A": 0.0, "neighbours": "1 Si at 2.37 Å and 1 W at 2.53 Å"}, "partition_energy_eV": {"inside WSi₂ less inside Si": {"r2SCAN": 5.98, "HSE06": 5.92}}, "barriers_eV": {"r2SCAN": {"clean": {"for electrons": 0.59, "for holes": 0.19}, "doped": {"for electrons": 0.62, "for holes": 0.16}}, "HSE06": {"clean": {"for electrons": 0.83, "for holes": 0.32}, "doped": {"for electrons": 0.86, "for holes": 0.29}}}, "at_a_lower_density_in_r2SCAN": {"dopant_density_in_1e14_per_cm2": 0.56, "segregation_energy_eV": {"from the interior of Si": -2.76, "from the interior of WSi₂": -8.75}, "electron_barrier_shift_eV": 0.02, "neighbours_at_the_interface": "1 Si at 2.38 Å and 1 W at 2.53 Å"}, "over_all_sorts_of_site_in_r2SCAN": {"lowest_sort": {"at the interface": "in place of Si", "inside Si": "as an interstitial", "inside WSi₂": "in place of Si"}, "segregation_energy_eV": {"from the interior of Si": -2.89, "from the interior of WSi₂": -4.59}, "electron_barrier_shift_eV": 0.07}, "sites": [{"relaxed_in": "r2SCAN", "place": "the interior of Si", "sort": "as an interstitial", "height_over_the_boundary_A": -16.3, "neighbours": "2 Si at 2.16 to 2.17 Å", "largest_move_of_another_atom_A": 0.8, "counts_as_the_interface": false, "energy_eV": {"r2SCAN": 2.73}, "raises_the_upper_ends_levels_against_the_lowers_by_eV": {"r2SCAN": 0.69}}, {"relaxed_in": "r2SCAN", "place": "the interior of Si", "sort": "as an interstitial", "height_over_the_boundary_A": -15.8, "neighbours": "2 Si at 2.16 to 2.17 Å", "largest_move_of_another_atom_A": 0.8, "counts_as_the_interface": false, "energy_eV": {"r2SCAN": 2.73, "HSE06": 2.82}, "raises_the_upper_ends_levels_against_the_lowers_by_eV": {"r2SCAN": 0.7}}, {"relaxed_in": "r2SCAN", "place": "the interface", "sort": "as an interstitial", "height_over_the_boundary_A": -2.1, "neighbours": "1 Si at 2.10 Å", "largest_move_of_another_atom_A": 1.8, "counts_as_the_interface": true, "energy_eV": {"r2SCAN": 0.49}, "electron_barrier_shift_eV": {"r2SCAN": 0.01}}, {"relaxed_in": "r2SCAN", "place": "the interface", "sort": "as an interstitial", "height_over_the_boundary_A": -0.1, "neighbours": "1 Si at 2.25 Å and 1 W at 2.43 Å", "largest_move_of_another_atom_A": 0.7, "counts_as_the_interface": true, "energy_eV": {"r2SCAN": 0.52}, "electron_barrier_shift_eV": {"r2SCAN": -0.02}}, {"relaxed_in": "r2SCAN", "place": "the interface", "sort": "as an interstitial", "height_over_the_boundary_A": -0.1, "neighbours": "1 W at 2.45 Å", "counts_as_the_interface": true, "energy_eV": {"r2SCAN": 0.25}, "electron_barrier_shift_eV": {"r2SCAN": 0.0}}, {"relaxed_in": "r2SCAN", "place": "the first atomic layer of WSi₂", "sort": "in place of Si", "height_over_the_boundary_A": 0.0, "neighbours": "1 Si at 2.38 Å and 1 W at 2.53 Å", "replaces_atom": 189, "moved_off_that_site_A": 1.0, "counts_as_the_interface": true, "energy_eV": {"r2SCAN": -0.16, "HSE06": -0.07}, "electron_barrier_shift_eV": {"r2SCAN": 0.07, "HSE06": 0.07}}, {"relaxed_in": "r2SCAN", "place": "the interface", "sort": "as an interstitial", "height_over_the_boundary_A": 0.0, "neighbours": "1 Si at 2.37 Å and 1 W at 2.53 Å", "counts_as_the_interface": true, "energy_eV": {"r2SCAN": 0.0, "HSE06": 0.0}, "electron_barrier_shift_eV": {"r2SCAN": 0.03, "HSE06": 0.03}}, {"relaxed_in": "r2SCAN", "place": "the interior of WSi₂", "sort": "as an interstitial", "height_over_the_boundary_A": 7.7, "neighbours": "2 Si at 2.17 to 2.24 Å and 2 W at 2.20 to 2.21 Å", "counts_as_the_interface": false, "energy_eV": {"r2SCAN": 8.71, "HSE06": 8.73}}, {"relaxed_in": "r2SCAN", "place": "the interior of WSi₂", "sort": "in place of Si", "height_over_the_boundary_A": 8.8, "neighbours": "5 W at 2.51 to 2.93 Å and 5 Si at 2.61 to 2.82 Å", "replaces_atom": 242, "counts_as_the_interface": false, "energy_eV": {"r2SCAN": 4.43}}], "change_in_an_electrons_potential_energy": {"about": "In r²SCAN, with the dopant on that lowest site: the median over the other atoms in slices of 4 Å, against the deep atoms of Si.", "height_over_the_boundary_A": [-29, -26, -22, -18, -14, -10, -6, -2, 2, 6, 10, 15], "eV": [0.0, 0.0, 0.0, 0.0, 0.0, 0.0, -0.01, -0.04, -0.09, -0.08, -0.04, -0.01]}, "structures": {"about": "Cartesian positions in Å, both relaxed in r²SCAN. The doped one has the lowest site at the interface, and began from PET-MAD's relaxed structure. Atoms count from 1.", "cell": [[-7.6993, 0.0, 0.0], [-3.8496, -11.5489, 0.0], [0.0, 0.0, 58.7165]], "boundary_z": 36.51, "held_atoms": [1, 2, 9, 10, 17, 18, 25, 26, 33, 34, 41, 42, 49, 50, 51, 52, 53, 54, 55, 56, 57, 58, 59, 60, 196, 198, 199, 200, 201, 202, 208, 210, 211, 212, 213, 214, 220, 222, 223, 224, 225, 226, 232, 234, 235, 236, 237, 238, 244, 246, 247, 248, 249, 250], "clean": ["Si -3.859 -9.932 7.873", "Si -5.785 -1.885 9.159", "Si -9.632 -11.513 10.518", "Si -3.857 -3.852 11.878", "Si -3.856 -1.927 13.238", "Si -1.930 -5.773 14.601", "Si -1.929 -3.848 15.961", "Si -7.703 -7.699 17.323", "Si -3.859 -6.082 7.873", "Si -9.634 -9.584 9.159", "Si -9.632 -7.663 10.518", "Si -3.857 -0.002 11.878", "Si -7.705 -9.626 13.239", "Si -1.930 -1.924 14.600", "Si -1.929 0.001 15.960", "Si -7.703 -3.848 17.323", "Si -7.709 -9.932 7.874", "Si -1.935 -1.885 9.159", "Si -5.782 -11.513 10.518", "Si -7.707 -3.852 11.878", "Si -7.705 -1.927 13.238", "Si -5.780 -5.773 14.601", "Si -5.778 -3.848 15.961", "Si -3.853 -7.699 17.323", "Si -7.709 -6.082 7.873", "Si -5.784 -9.584 9.159", "Si -5.782 -7.664 10.518", "Si -0.007 -0.002 11.878", "Si -3.856 -9.626 13.239", "Si -5.780 -1.924 14.599", "Si -5.779 0.001 15.960", "Si -3.853 -3.848 17.323", "Si -7.709 -2.233 7.873", "Si -5.784 -5.735 9.158", "Si -5.783 -3.814 10.518", "Si -3.857 -7.701 11.878", "Si -3.856 -5.776 13.239", "Si -9.630 -9.623 14.600", "Si -9.628 -7.698 15.961", "Si -3.853 0.001 17.321", "Si -3.860 -2.232 7.873", "Si -1.935 -5.735 9.158", "Si -1.933 -3.814 10.518", "Si -7.707 -7.701 11.878", "Si -7.705 -5.776 13.239", "Si -5.780 -9.623 14.600", "Si -5.778 -7.698 15.961", "Si -0.004 0.000 17.322", "H -3.859 -11.405 7.671", "H -3.859 -9.365 6.501", "H -3.859 -5.514 6.500", "H -3.860 -7.555 7.669", "H -7.709 -9.366 6.501", "H -7.709 -11.405 7.672", "H -7.709 -7.556 7.669", "H -7.709 -5.515 6.500", "H -7.709 -3.706 7.670", "H -7.709 -1.666 6.500", "H -3.860 -1.665 6.500", "H -3.859 -3.705 7.670", "Si -7.701 -5.773 18.683", "Si -5.776 -9.625 20.045", "Si -5.774 -7.700 21.403", "Si -3.850 -11.547 22.775", "Si -3.846 -9.618 24.134", "Si -5.771 -1.928 25.496", "Si -9.614 -11.547 26.852", "Si -3.850 -3.865 28.211", "Si -7.701 -1.923 18.684", "Si -5.776 -5.773 20.045", "Si -5.775 -3.847 21.405", "Si -3.849 -7.701 22.763", "Si -3.850 -5.778 24.123", "Si -9.616 -9.620 25.493", "Si -9.612 -7.689 26.847", "Si -7.691 -11.539 28.219", "Si -3.852 -5.773 18.683", "Si -9.626 -9.625 20.045", "Si -9.624 -7.700 21.402", "Si -3.848 0.000 22.772", "Si -7.694 -9.620 24.129", "Si -1.924 -1.926 25.498", "Si -5.771 -11.540 26.851", "Si -7.697 -3.874 28.206", "Si -3.852 -1.922 18.684", "Si -1.926 -5.773 20.045", "Si -1.926 -3.848 21.406", "Si -7.699 -7.699 22.763", "Si -7.699 -5.773 24.119", "Si -5.772 -9.613 25.496", "Si -5.778 -7.687 26.862", "Si -3.843 -11.544 28.205", "Si -7.701 -9.625 18.683", "Si -1.927 -1.923 20.046", "Si -1.924 0.001 21.410", "Si -7.699 -3.845 22.766", "Si -7.698 -1.924 24.135", "Si -5.777 -5.778 25.481", "Si -5.772 -3.863 26.847", "Si -3.836 -7.678 28.200", "Si -3.852 -9.625 18.683", "Si -5.776 -1.921 20.046", "Si -9.624 -11.547 21.411", "Si -3.850 -3.849 22.768", "Si -3.847 -1.927 24.133", "Si -1.922 -5.775 25.478", "Si -1.925 -3.862 26.849", "Si -7.703 -7.688 28.235", "Si -3.843 -1.934 29.552", "Si -1.915 -5.759 30.998", "Si -1.865 -3.809 32.357", "Si -7.686 -7.743 33.698", "Si -7.615 -5.819 35.029", "Si -5.830 -9.978 36.377", "Si -7.712 -9.616 29.594", "Si -1.910 -1.951 30.899", "Si -1.946 -0.008 32.196", "Si -7.570 -3.871 33.666", "Si -7.629 -1.985 35.102", "Si -7.695 -1.941 29.536", "Si -5.743 -5.791 30.966", "Si -5.698 -3.829 32.271", "Si -3.848 -7.702 33.745", "Si -3.809 -5.706 35.059", "Si -9.666 -10.299 36.232", "Si -3.846 -9.600 29.543", "Si -5.777 -1.930 30.890", "Si -5.871 -0.021 32.250", "Si -3.818 -3.772 33.709", "Si -3.863 -1.732 34.974", "Si -9.541 -5.638 36.378", "Si -3.825 -5.777 29.597", "Si -9.660 -9.606 30.946", "Si -9.631 -7.699 32.352", "Si -7.743 -11.502 33.479", "Si -7.717 -9.713 34.992", "Si -2.394 -0.835 36.584", "Si -7.690 -5.770 29.617", "Si -5.753 -9.601 30.909", "Si -5.754 -7.723 32.338", "Si -0.096 -0.054 33.645", "Si -3.905 -9.700 35.030", "Si -5.749 -1.143 36.285", "Si -4.733 -11.378 38.535", "W -2.192 -2.159 38.755", "Si -6.703 -10.239 40.854", "Si -3.483 -9.100 38.624", "W -4.146 -0.997 40.884", "Si -8.623 -9.089 43.136", "Si -5.411 -7.937 40.877", "W -9.902 -11.409 43.165", "Si -7.344 -6.800 43.137", "Si -4.757 -2.187 38.504", "W -6.052 -4.476 38.666", "Si -6.702 -0.994 40.865", "Si -7.362 -11.358 38.553", "W -7.973 -3.323 40.913", "Si -4.770 -11.390 43.148", "Si -9.256 -10.248 40.815", "W -2.205 -2.167 43.164", "Si -3.492 -9.110 43.139", "Si -4.733 -6.825 38.533", "W -6.044 -9.110 38.731", "Si -6.699 -5.640 40.864", "Si -3.510 -4.477 38.669", "W -7.990 -7.931 40.917", "Si -8.619 -4.470 43.154", "Si -5.409 -3.320 40.867", "W -9.910 -6.786 43.174", "Si -7.334 -2.177 43.144", "Si -8.592 -4.513 38.668", "W -9.892 -6.735 38.684", "Si -2.860 -3.321 40.901", "Si -7.336 -2.198 38.634", "W -4.142 -5.634 40.918", "Si -4.769 -2.151 43.139", "Si -1.560 -0.989 40.881", "W -6.057 -4.475 43.172", "Si -7.344 -11.418 43.130", "Si -8.620 -9.021 38.434", "W -9.916 -11.390 38.593", "Si -2.854 -7.940 40.876", "Si -7.331 -6.887 38.595", "W -4.119 -10.256 40.919", "Si -4.773 -6.778 43.153", "Si -9.274 -5.647 40.875", "W -6.057 -9.100 43.171", "Si -3.493 -4.490 43.149", "Si -1.346 -3.157 36.653", "Si -5.716 -5.312 36.401", "Si -2.846 -7.933 45.414", "W -4.130 -10.253 45.430", "Si -4.769 -6.777 47.685", "Si -9.265 -5.645 45.417", "W -6.054 -9.098 47.687", "Si -6.692 -5.619 49.948", "Si -3.489 -4.489 47.685", "W -7.977 -7.943 49.948", "Si -8.617 -4.464 52.216", "Si -5.412 -3.338 49.948", "W -9.902 -6.788 52.216", "Si -7.337 -2.183 52.217", "Si -6.697 -10.242 45.411", "W -4.129 -1.014 45.426", "Si -8.618 -9.087 47.683", "Si -5.417 -7.956 45.415", "W -9.903 -11.408 47.685", "Si -2.842 -7.928 49.948", "Si -7.339 -6.800 47.684", "W -4.127 -10.253 49.948", "Si -4.767 -6.774 52.216", "Si -9.262 -5.647 49.948", "W -6.052 -9.098 52.216", "Si -3.488 -4.493 52.217", "Si -2.845 -3.311 45.418", "W -4.131 -5.633 45.433", "Si -4.768 -2.155 47.685", "Si -1.564 -1.023 45.417", "W -6.053 -4.477 47.687", "Si -6.692 -0.999 49.948", "Si -7.339 -11.420 47.685", "W -7.977 -3.323 49.948", "Si -4.767 -11.393 52.216", "Si -9.262 -10.267 49.948", "W -2.203 -2.168 52.216", "Si -3.488 -9.112 52.217", "Si -6.694 -1.000 45.411", "W -7.981 -3.321 45.428", "Si -4.769 -11.395 47.685", "Si -9.264 -10.264 45.411", "W -2.204 -2.167 47.687", "Si -6.692 -10.238 49.948", "Si -3.489 -9.110 47.686", "W -4.127 -1.014 49.948", "Si -8.617 -9.083 52.216", "Si -5.412 -7.957 49.948", "W -9.902 -11.408 52.216", "Si -7.337 -6.802 52.217", "Si -6.695 -5.622 45.413", "W -7.981 -7.943 45.430", "Si -8.618 -4.466 47.685", "Si -5.414 -3.333 45.413", "W -9.903 -6.788 47.688", "Si -2.842 -3.309 49.948", "Si -7.338 -2.179 47.685", "W -4.127 -5.633 49.948", "Si -4.767 -2.154 52.216", "Si -1.563 -1.028 49.948", "W -6.052 -4.478 52.216", "Si -7.337 -11.422 52.217"], "doped": ["Si -3.859 -9.932 7.765", "Si -5.785 -1.885 9.050", "Si -9.635 -11.513 10.411", "Si -3.861 -3.852 11.772", "Si -3.861 -1.927 13.134", "Si -1.936 -5.773 14.498", "Si -1.937 -3.848 15.859", "Si -7.711 -7.699 17.223", "Si -3.859 -6.082 7.764", "Si -9.634 -9.584 9.050", "Si -9.635 -7.664 10.411", "Si -3.860 -0.002 11.772", "Si -7.710 -9.626 13.134", "Si -1.936 -1.924 14.496", "Si -1.937 0.001 15.858", "Si -7.711 -3.848 17.222", "Si -7.709 -9.932 7.765", "Si -1.935 -1.885 9.050", "Si -5.785 -11.513 10.411", "Si -7.710 -3.852 11.772", "Si -7.710 -1.927 13.134", "Si -5.786 -5.773 14.498", "Si -5.786 -3.848 15.859", "Si -3.862 -7.699 17.223", "Si -7.709 -6.082 7.764", "Si -5.784 -9.584 9.050", "Si -5.785 -7.664 10.411", "Si -0.011 -0.002 11.772", "Si -3.861 -9.626 13.134", "Si -5.786 -1.924 14.496", "Si -5.786 0.001 15.858", "Si -3.862 -3.847 17.222", "Si -7.709 -2.233 7.764", "Si -5.784 -5.735 9.050", "Si -5.785 -3.814 10.411", "Si -3.860 -7.701 11.773", "Si -3.861 -5.776 13.135", "Si -9.635 -9.623 14.497", "Si -9.636 -7.698 15.860", "Si -3.862 0.000 17.221", "Si -3.860 -2.232 7.764", "Si -1.935 -5.735 9.050", "Si -1.936 -3.814 10.411", "Si -7.710 -7.701 11.773", "Si -7.710 -5.776 13.135", "Si -5.786 -9.623 14.497", "Si -5.786 -7.698 15.860", "Si -0.012 0.000 17.221", "H -3.859 -11.405 7.562", "H -3.859 -9.365 6.392", "H -3.859 -5.514 6.391", "H -3.860 -7.555 7.560", "H -7.709 -9.365 6.392", "H -7.709 -11.405 7.563", "H -7.709 -7.555 7.560", "H -7.709 -5.515 6.391", "H -7.709 -3.706 7.562", "H -7.709 -1.666 6.392", "H -3.860 -1.665 6.392", "H -3.859 -3.705 7.561", "Si -7.712 -5.773 18.584", "Si -5.787 -9.626 19.947", "Si -5.788 -7.699 21.304", "Si -3.863 -11.547 22.681", "Si -3.864 -9.617 24.037", "Si -5.787 -1.928 25.408", "Si -9.635 -11.539 26.755", "Si -3.868 -3.873 28.121", "Si -7.712 -1.923 18.586", "Si -5.787 -5.772 19.946", "Si -5.788 -3.847 21.310", "Si -3.863 -7.700 22.666", "Si -3.867 -5.779 24.030", "Si -9.635 -9.615 25.395", "Si -9.633 -7.690 26.759", "Si -7.714 -11.529 28.124", "Si -3.862 -5.772 18.584", "Si -9.637 -9.626 19.947", "Si -9.638 -7.699 21.305", "Si -3.862 0.000 22.679", "Si -7.711 -9.618 24.034", "Si -1.940 -1.926 25.410", "Si -5.790 -11.537 26.759", "Si -7.715 -3.879 28.119", "Si -3.862 -1.922 18.585", "Si -1.937 -5.772 19.947", "Si -1.939 -3.848 21.311", "Si -7.713 -7.699 22.665", "Si -7.715 -5.774 24.025", "Si -5.789 -9.612 25.402", "Si -5.797 -7.689 26.773", "Si -3.861 -11.536 28.112", "Si -7.712 -9.625 18.584", "Si -1.938 -1.923 19.949", "Si -1.937 0.000 21.314", "Si -7.713 -3.845 22.673", "Si -7.713 -1.924 24.044", "Si -5.794 -5.781 25.389", "Si -5.791 -3.868 26.757", "Si -3.857 -7.680 28.116", "Si -3.862 -9.625 18.584", "Si -5.787 -1.922 19.949", "Si -9.637 -11.548 21.316", "Si -3.864 -3.849 22.674", "Si -3.863 -1.927 24.042", "Si -1.939 -5.777 25.385", "Si -1.942 -3.866 26.759", "Si -7.723 -7.691 28.147", "Si -3.871 -1.930 29.442", "Si -1.935 -5.769 30.920", "Si -1.907 -3.782 32.225", "Si -7.698 -7.741 33.651", "Si -7.690 -5.748 34.909", "Si -5.849 -10.325 36.258", "Si -7.731 -9.613 29.515", "Si -1.941 -1.933 30.779", "Si -1.973 -0.011 32.107", "Si -7.640 -3.841 33.543", "Si -7.652 -1.990 35.027", "Si -7.716 -1.937 29.434", "Si -5.767 -5.800 30.891", "Si -5.737 -3.830 32.182", "Si -3.855 -7.701 33.708", "Si -3.820 -5.637 34.987", "Si -9.679 -10.344 36.171", "Si -3.867 -9.600 29.466", "Si -5.798 -1.939 30.789", "Si -5.889 -0.037 32.154", "Si -3.835 -3.768 33.591", "Si -3.914 -1.762 34.871", "Si -9.561 -5.640 36.350", "Si -3.847 -5.782 29.518", "Si -9.680 -9.605 30.870", "Si -9.646 -7.706 32.296", "Si -7.772 -11.516 33.398", "Si -7.735 -9.751 34.929", "Si -2.432 -1.051 36.517", "Si -7.710 -5.777 29.535", "Si -5.774 -9.593 30.839", "Si -5.764 -7.722 32.285", "Si -0.113 -0.079 33.541", "Si -3.909 -9.763 34.955", "Si -5.772 -1.166 36.220", "Si -4.699 -11.394 38.501", "W -2.197 -2.164 38.740", "Si -6.698 -10.243 40.822", "Si -3.443 -9.095 38.599", "W -4.137 -0.998 40.860", "Si -8.617 -9.094 43.140", "Si -5.403 -7.958 40.871", "W -9.901 -11.405 43.144", "Si -7.338 -6.806 43.143", "Si -4.769 -2.209 38.463", "W -6.056 -4.515 38.684", "Si -6.693 -0.992 40.849", "Si -7.349 -11.384 38.494", "W -7.970 -3.315 40.905", "Si -4.765 -11.390 43.138", "Si -9.244 -10.256 40.793", "W -2.198 -2.163 43.157", "Si -3.486 -9.115 43.130", "Si -4.680 -6.733 38.680", "W -6.015 -9.062 38.584", "Si -6.686 -5.620 40.899", "Si -3.511 -4.478 38.672", "W -7.966 -7.951 40.904", "Si -8.614 -4.465 43.160", "Si -5.407 -3.313 40.864", "W -9.901 -6.793 43.165", "Si -7.331 -2.173 43.144", "Si -8.615 -4.515 38.696", "W -9.885 -6.724 38.705", "Si -2.857 -3.316 40.905", "Si -7.325 -2.205 38.614", "W -4.127 -5.625 40.941", "Si -4.763 -2.147 43.135", "Si -1.555 -0.994 40.864", "W -6.055 -4.474 43.168", "Si -7.339 -11.421 43.115", "Si -8.599 -9.001 38.392", "W -9.893 -11.405 38.564", "Si -2.837 -7.947 40.872", "Si -7.369 -6.792 38.720", "W -4.127 -10.245 40.871", "Si -4.767 -6.782 43.156", "Si -9.266 -5.643 40.900", "W -6.051 -9.105 43.149", "Si -3.488 -4.486 43.165", "Si -1.203 -3.216 36.681", "Si -5.790 -5.346 36.325", "Si -2.843 -7.936 45.414", "W -4.126 -10.253 45.420", "Si -4.767 -6.777 47.686", "Si -9.261 -5.647 45.419", "W -6.052 -9.099 47.683", "Si -6.692 -5.619 49.948", "Si -3.487 -4.490 47.686", "W -7.977 -7.943 49.948", "Si -8.617 -4.464 52.216", "Si -5.412 -3.338 49.948", "W -9.902 -6.788 52.216", "Si -7.337 -2.183 52.217", "Si -6.693 -10.243 45.405", "W -4.126 -1.012 45.417", "Si -8.616 -9.087 47.684", "Si -5.413 -7.959 45.414", "W -9.901 -11.407 47.682", "Si -2.842 -7.928 49.948", "Si -7.337 -6.801 47.685", "W -4.127 -10.253 49.948", "Si -4.767 -6.774 52.216", "Si -9.262 -5.647 49.948", "W -6.052 -9.098 52.216", "Si -3.488 -4.493 52.217", "Si -2.841 -3.307 45.420", "W -4.128 -5.635 45.427", "Si -4.766 -2.154 47.685", "Si -1.560 -1.022 45.413", "W -6.051 -4.478 47.683", "Si -6.692 -0.999 49.948", "Si -7.337 -11.420 47.684", "W -7.977 -3.323 49.948", "Si -4.767 -11.393 52.216", "Si -9.262 -10.267 49.948", "W -2.203 -2.168 52.216", "Si -3.488 -9.112 52.217", "Si -6.690 -0.997 45.408", "W -7.977 -3.320 45.424", "Si -4.766 -11.394 47.684", "Si -9.261 -10.266 45.409", "W -2.202 -2.166 47.683", "Si -6.692 -10.238 49.948", "Si -3.488 -9.112 47.685", "W -4.127 -1.014 49.948", "Si -8.617 -9.083 52.216", "Si -5.412 -7.957 49.948", "W -9.902 -11.408 52.216", "Si -7.337 -6.802 52.217", "Si -6.692 -5.622 45.416", "W -7.976 -7.946 45.422", "Si -8.615 -4.465 47.686", "Si -5.411 -3.331 45.415", "W -9.901 -6.789 47.684", "Si -2.842 -3.309 49.948", "Si -7.336 -2.179 47.686", "W -4.127 -5.633 49.948", "Si -4.767 -2.154 52.216", "Si -1.563 -1.028 49.948", "W -6.052 -4.478 52.216", "Si -7.337 -11.422 52.217", "Cl -5.715 -7.709 36.466"]}, "notes_on_the_results": {"warnings": ["At the interface r²SCAN puts Cl 0.16 eV lower in place of Si, so the main values aren't those of its lowest site.", "Inside WSi₂, r²SCAN puts Cl 4.28 eV lower in place of Si, so the main value from there isn't counted from its lowest site."]}, "run_times": ["r²SCAN relaxation in our DFT code, 45 runs (250 to 251 atoms): 287 to 1,453 s each on 16 vCPUs (AMD EPYC).", "search of the dopant's sites with the learned potential PET-MAD (250 atoms): 1,586 s on 16 vCPUs (AMD EPYC).", "r²SCAN single point in our DFT code, 14 runs (2 to 251 atoms): 3 to 878 s each on 16 vCPUs (AMD EPYC, Intel Xeon).", "r²SCAN relaxation in our DFT code, 8 runs (251 to 501 atoms): 425 to 2,218 s each on 32 vCPUs (AMD EPYC).", "r²SCAN single point in our DFT code, 13 runs (250 to 501 atoms): 261 to 711 s each on 32 vCPUs (AMD EPYC).", "HSE06 single point in our DFT code, 9 runs (250 to 251 atoms): 139 to 505 s each on 32 vCPUs (AMD EPYC).", "HSE06 single point in our DFT code, 2 runs (2 to 250 atoms): 7 to 229 s each on 16 vCPUs (AMD EPYC).", "r²SCAN band edges of a bulk crystal in our DFT code, 2 runs (2 atoms): 5 s each on 16 vCPUs (AMD EPYC).", "HSE06 band edges of a bulk crystal in our DFT code (2 atoms): 7 s on 16 vCPUs (AMD EPYC)."]}